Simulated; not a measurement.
{"what": "the F 1s, Ga 2p, Al 2p and O 1s XPS lines at a defect", "defect": "a dangling bond on Ga, backed by three N", "passivant": "F", "place": "0.8 Å into the GaN from interface 1, the Ga face, (0001), of GaN under Al₂SiO₅", "stack": "Al₂SiO₅ on GaN(0001)", "series": ["XPS lines: one dangling bond's passivants (at H165, a dangling bond on Ga, backed by three N) in a stack of Al₂SiO₅ on GaN(0001), by the passivant"], "model": "The clean cell has 275 atoms and is 11.5 × 11.5 Å in the plane. It repeats 13 Å of GaN and 11 Å of amorphous Al₂SiO₅, with no vacuum. The cell is a periodic stack of 13 Å of GaN(0001), at its own r²SCAN lattice in the plane, and 11 Å of amorphous Al₂SiO₅, of about 2.8 g/cm³. The channel's two faces have 14 Ga–O, 7 N–Al, 5 N–Si, 3 N–H and 1 Ga–H bonds. The film has just enough oxygen to close every shell. The learned potentials NEP89 and PET-MAD melted the film and cooled it over about 110 ps, with restraints that kept the faces' chosen bonds, the layers and a small dipole, and kept it from crystallising. It was chosen from several such quenches for a clean gap and a weak field in the channel, in r²SCAN. r²SCAN made and undid 12 defects in it, to let it settle, and relaxed its atoms and its period. A real interface has many local structures, and this is only one model.", "method": "XPS binding energies by ΔSCF in VASP 6.6.1, with plane waves to 420 eV and PAW potentials, in the screened hybrid HSE06, the meta-GGA r²SCAN and the GGA PBEsol, each self-consistent. A binding energy is the total energy with one core electron taken from one atom, less the ground state's, with the atoms held. The valence electrons relax about the hole. The hole is spherical and has no spin, and the other core electrons are frozen, so there are no multiplets, spin–orbit splittings, satellites or widths. The structures were relaxed beforehand in our DFT code's HSE06. The runs have the one k-point (¼, ¼, ¼). The electron leaves the cell, and the hole's periodic images are removed by this study's own solution of Komsa and Pasquarello's model, with the layers' calculated optical permittivities. That leaves a lone hole at its nearest interface, with the thick layer on each side going on for ever, and with any layer of under 8.5 Å between them as it is. No layer has free carriers. The defect has the lowest form that a search found near its site, from starts that were built by rule or proposed by learned potentials. It's named as it was built, and its bonds show what it became. Only a few of the added and near atoms have a hole. Most near ones were picked for a bond to an added atom or for the largest change of their potential in our DFT code, so they aren't typical. Each charge has the spin that a search for lower electronic states found in our DFT code, and keeps it with the hole. Of the charges that stayed at the defect, those given are up to three that HSE06 has lowest as the Fermi level crosses the gap of GaN, with the one at its top, and the neutral one of a bare O vacancy. None under −4 was tried, and those over +4 only for some impurities and added protons. The defect's own images are removed by that model too, with static permittivities, and its cell is lined up with the clean stack at the far atoms. The PAW files are Al_GW, F, Ga_d, H, N, O and Si_GW. VASP's warning from BRMIX comes once, as a charged cell's run starts from neutral atoms' densities, and is harmless there. Where mixing didn't settle, a run went on by direct minimisation, and any error from FEXCP is that first try's.", "known_errors": "Against measurements, this study's HSE06 values (r²SCAN's at metals) were off on average by 0.32 eV (28.4%) in 55 shifts of atoms at interfaces or defects (with the right sign in 50 of the 51 of 0.3 eV or more), 0.33 eV (12.1%) in 16 shifts between layers (with the right sign in 16 of the 16 of 0.3 eV or more) and 0.42 eV (42% of a typical shift of 1 eV) in 38 lines counted from another element's or from a metal's Fermi level. Our marks are 25% with nine right signs in ten for each of the first two groups, and 0.5 eV for the third. By those, the first misses. Without GeO₂'s values, whose miss led us to change Ge's PAW file, the first group was 0.29 eV (26.6%) off, and the first misses. 49 more measured values have no calculated one. A measured peak's assignment to a bonding is itself often inferred, and some were measured on another shell, as Ga's and Ge's 3d. Of the shifts in the first two groups, Ga's 6 were 0.39 eV (55%) off, too small; O's 12 were 0.50 eV (32.1%) off. As a test of the frozen core, HSE06's shifts between gas molecules were set against all-electron ΔSCF in PySCF: F 1s was, on average over 9 shifts, 0.05 eV (3%) off, mostly too large; Ga 2p was, on average over 2 shifts, 0.08 eV (5%) too large; Al 2p was, on average over 2 shifts, 0.15 eV (12%) off; O 1s was, on average over 15 shifts, 0.02 eV (1%) off. In r²SCAN, a cell of twice the area moved six shifts in three clean stacks by up to 0.04 eV (4% of a shift of 1 eV), and a 4 × 4 mesh of k-points by up to 0.01. A shift between two layers includes this model's interface dipole. Its error can only be judged from the band offsets, which have the functional's own error too. Over this study's defects the size checks average 0.02, 0.03 and 0.07 eV at charges 0, ±1 and ±2 (about 9, 3 and 6% of the initial-state changes), though far-reaching forms have none. At ±3 and ±4, where few have one, the correction for the defect's images averages 0.4 eV (25%). No higher charge has one, so those are the least sure. ", "conventions": "A shift is positive where the binding energy is higher, and counts from a layer's mean line in the clean stack: Ga 2p from that of the GaN and Al 2p and O 1s from that of the amorphous Al₂SiO₅. A mean line is that of the layer's regular inner atoms, with their mean initial state and the mean screening of up to three of them. A shift's initial-state part is that of the core's Kohn–Sham level in the ground state, and its final-state part is the rest, which comes from how the hole is screened. Each binding energy is calculated as a difference from the same line in a gas, and put on an absolute scale by the measured F 1s at 694.23 eV in HF (as given in Huang, J. Chem. Theory Comput., 20, 7990, 2024), Al 2p at 79.33 eV in Al(C₅H₇O₂)₃ (as given in Schaaf, Lawrence Berkeley Laboratory preprint LBL-4176, 1975, on an old scale that is probably about 0.2 eV low) and O 1s at 539.9 eV in H₂O (as given in Huang, J. Chem. Theory Comput., 20, 7990, 2024). A shift uses no measured value. The valence edge of GaN is its bulk's, at the layer's middle in the clean stack, in each functional's own bands, and a crystal's includes spin–orbit coupling. Its distance from this cell's last filled level is our DFT code's, with r²SCAN's for PBEsol. A measurement from the Fermi level is higher by that level's height over the edge. An IAO charge is an atom's charge in our DFT code's intrinsic atomic orbitals, in HSE06, without the hole. Atoms keep their numbers in the clean stack. A depth counts from the plane that divides two layers, which an interface's own atoms can lie on either side of. Interface 1 is the Ga face, (0001), of GaN under Al₂SiO₅. Interface 2 is the N face, (000-1), of GaN under Al₂SiO₅. Added atoms follow the last. A change is an atom's binding energy with the defect, less its own in the clean stack. Places in Å count from the defect's centre, with z across the layers.", "mean_lines_of_the_clean_stack": [{"line": "Ga 2p", "layer": "GaN", "inner_atoms": 45, "of_which_a_hole_counts_in_the_mean": 1, "shift_eV": "the zero", "Ga 2p binding energy from the valence edge of GaN, less that of gaseous GaCl₃ from the vacuum, eV": {"HSE06": -11.12, "r²SCAN": -10.54, "PBEsol": -10.21}, "standard_deviation_of_their_initial_state_shifts_in_PBEsol_eV": 0.05, "slope_of_the_layer's_initial_state_shifts_along_z_in_PBEsol_eV_per_nm": 0.02, "part of the line that is screening by the other layers, in the continuum model, eV": 0.04}, {"line": "Al 2p", "layer": "amorphous Al₂SiO₅", "inner_atoms": 14, "of_which_a_hole_counts_in_the_mean": 3, "shift_eV": "the zero", "Al 2p binding energy from the valence edge of GaN, eV": {"HSE06": 73.25, "r²SCAN": 73.78, "PBEsol": 73.99}, "standard_deviation_of_their_initial_state_shifts_in_PBEsol_eV": 0.35, "slope_of_the_layer's_initial_state_shifts_along_z_in_PBEsol_eV_per_nm": 0.09, "part of the line that is screening by the other layers, in the continuum model, eV": -0.12}, {"line": "O 1s", "layer": "amorphous Al₂SiO₅", "inner_atoms": 35, "of_which_a_hole_counts_in_the_mean": 3, "shift_eV": "the zero", "O 1s binding energy from the valence edge of GaN, eV": {"HSE06": 529.59, "r²SCAN": 530.21, "PBEsol": 530.48}, "standard_deviation_of_their_initial_state_shifts_in_PBEsol_eV": 0.71, "slope_of_the_layer's_initial_state_shifts_along_z_in_PBEsol_eV_per_nm": 0.09, "part of the line that is screening by the other layers, in the continuum model, eV": -0.1}], "the_same_atoms_in_the_clean_stack": [{"atom": "Ga150", "place": "0.9 Å into the GaN from interface 1", "bonds_angstrom": {"H165": 1.533, "N132": 1.953, "N134": 1.974, "N135": 1.975}, "iao_charge": 0.69, "Ga 2p shift, eV": {"HSE06": -0.23, "r²SCAN": -0.2, "PBEsol": -0.22}, "parts_of_PBEsol's_shift_eV": {"initial_state": -0.22, "final_state": 0.0}}, {"atom": "Al170", "place": "3.0 Å into the amorphous Al₂SiO₅ from interface 1", "bonds_angstrom": {"O196": 1.695, "O198": 1.718, "O247": 1.763, "O175": 1.821}, "iao_charge": 1.34, "Al 2p shift, eV": {"HSE06": -1.19, "r²SCAN": -1.18, "PBEsol": -1.11}, "parts_of_PBEsol's_shift_eV": {"initial_state": -1.13, "final_state": 0.02}}, {"atom": "O198", "place": "2.6 Å into the amorphous Al₂SiO₅ from interface 1", "bonds_angstrom": {"Si238": 1.564, "Al170": 1.718}, "bond_angles_degrees": [169], "iao_charge": -0.92, "O 1s shift, eV": {"HSE06": -0.53, "r²SCAN": -0.52, "PBEsol": -0.52}, "parts_of_PBEsol's_shift_eV": {"initial_state": -0.49, "final_state": -0.03}}], "with_the_defect": [{"charge": "0", "net_spin_moment_mu_B": 0, "Fermi levels at which our DFT code's HSE06 has it lowest of the charges that stayed at the defect, in eV over the valence edge of GaN where that layer comes nearest, in a gap of 3.21 eV": [0.0, 3.21], "place": "0.2 Å into the GaN from interface 1", "new_bonds_angstrom": {"Ga150–F276": 1.84, "Al170–F276": 2.1}, "atoms_with_a_hole": [{"atom": "F276", "which": "added", "place": "0.7 Å into the amorphous Al₂SiO₅ from interface 1", "bonds_angstrom": {"Ga150": 1.839, "Al170": 2.096}, "bond_angles_degrees": [149], "iao_charge": -0.49, "F 1s binding energy from the valence edge of GaN, eV": {"HSE06": 682.58, "r²SCAN": 683.25, "PBEsol": 683.42}}, {"atom": "Ga150", "which": "bonded to the added F", "place": "1.0 Å into the GaN from interface 1", "bonds_angstrom": {"F276": 1.839, "N132": 1.915, "N134": 1.932, "N135": 1.936}, "iao_charge": 0.99, "Ga 2p shift, eV": {"HSE06": 0.54, "r²SCAN": 0.51, "PBEsol": 0.47}, "parts_of_PBEsol's_shift_eV": {"initial_state": 0.13, "final_state": 0.34}, "change_eV": {"HSE06": 0.78, "r²SCAN": 0.72, "PBEsol": 0.69}, "parts_of_PBEsol's_change_eV": {"initial_state": 0.35, "final_state": 0.34}}, {"atom": "Al170", "which": "bonded to the added F", "place": "2.8 Å into the amorphous Al₂SiO₅ from interface 1", "bonds_angstrom": {"O198": 1.727, "O196": 1.743, "O247": 1.794, "O175": 1.844, "F276": 2.096}, "iao_charge": 1.33, "Al 2p shift, eV": {"HSE06": -1.1, "r²SCAN": -1.09, "PBEsol": -1.05}, "parts_of_PBEsol's_shift_eV": {"initial_state": -1.09, "final_state": 0.04}, "change_eV": {"HSE06": 0.09, "r²SCAN": 0.09, "PBEsol": 0.06}, "parts_of_PBEsol's_change_eV": {"initial_state": 0.04, "final_state": 0.02}}, {"atom": "O198", "which": "3.3 Å from the defect's centre", "place": "2.7 Å into the amorphous Al₂SiO₅ from interface 1", "bonds_angstrom": {"Si238": 1.558, "Al170": 1.727}, "bond_angles_degrees": [163], "iao_charge": -0.92, "O 1s shift, eV": {"HSE06": -0.76, "r²SCAN": -0.74, "PBEsol": -0.75}, "parts_of_PBEsol's_shift_eV": {"initial_state": -0.78, "final_state": 0.03}, "change_eV": {"HSE06": -0.23, "r²SCAN": -0.23, "PBEsol": -0.23}, "parts_of_PBEsol's_change_eV": {"initial_state": -0.29, "final_state": 0.06}}], "near_atoms_angstrom": {"F276": [0.03, -0.35, 0.85], "Ga150": [-0.03, 0.35, -0.85], "N134": [1.37, -0.85, -1.42], "N132": [-1.8, -0.1, -1.41], "N135": [0.38, 2.19, -1.3], "O175": [-0.78, 1.49, 2.2], "Ga149": [0.9, -2.63, -0.86], "Al170": [-0.1, -0.07, 2.92], "Ga146": [-2.22, -1.9, -0.81], "O198": [1.6, 0.25, 2.83], "O161": [-2.11, -2.31, 0.96], "O164": [0.86, -3.04, 0.96], "Ga147": [-3.1, 1.23, -0.83], "O247": [-0.81, -1.72, 2.92], "Ga119": [1.35, -0.85, -3.37], "Al212": [-0.73, -3.26, 1.79], "Ga117": [-1.79, -0.09, -3.37], "N105": [-0.01, 0.42, -3.96], "Ga120": [0.42, 2.21, -3.31]}, "PBEsol's initial-state changes of the near atoms' lines, with no hole, eV": {"Ga150 2p": 0.35, "N134 1s": 0.19, "N132 1s": 0.2, "N135 1s": 0.25, "O175 1s": -0.19, "Ga149 2p": 0.02, "Al170 2p": 0.04, "Ga146 2p": 0.03, "O198 1s": -0.29, "O161 1s": -0.12, "O164 1s": -0.1, "Ga147 2p": 0.06, "O247 1s": -0.24, "Ga119 2p": 0.11, "Al212 2p": -0.13, "Ga117 2p": 0.12, "N105 1s": 0.11, "Ga120 2p": 0.15}}], "agreement_of_the_functionals_on_the_changes": {"margin": 0.1, "all methods": {"on_each_atom's_sign": {"agree": 2, "disagree": 0, "too_close_to_tell": 1}, "on_each_pair's_order": {"agree": 3, "disagree": 0}}, "r²SCAN against HSE06": {"on_each_atom's_sign": {"agree": 2, "disagree": 0, "too_close_to_tell": 1}, "on_each_pair's_order": {"agree": 3, "disagree": 0}, "mean_difference": -0.02, "mean_absolute_difference_as_percent_of_the_mean_size": 5.5, "mean_absolute_difference_in_changes_between_atoms_as_percent_of_their_mean_size": 5.9}, "PBEsol against HSE06": {"on_each_atom's_sign": {"agree": 2, "disagree": 0, "too_close_to_tell": 1}, "on_each_pair's_order": {"agree": 3, "disagree": 0}, "mean_difference": -0.04, "mean_absolute_difference_as_percent_of_the_mean_size": 10.9, "mean_absolute_difference_in_changes_between_atoms_as_percent_of_their_mean_size": 8.9}}, "median minutes for one hole on 32 CPUs, with each functional starting from the last one's orbitals": {"PBEsol": 5.6, "r²SCAN": 5.7, "HSE06": 44.8}, "run_times": ["single points of the ground state in VASP, in PBEsol, then r²SCAN, then HSE06, 2 runs (275 atoms): 3,941 to 4,361 s each on 32 vCPUs (AMD EPYC).", "single points with a core hole in VASP, in PBEsol, then r²SCAN, then HSE06, 14 runs (275 atoms): 2,422 to 5,859 s each on 32 vCPUs (AMD EPYC, Intel Xeon)."]}